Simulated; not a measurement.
{"formula": "SrCaCuO3", "space_group": "Imm2", "property": "piezoelectric response", "method": {"name": "r²SCAN, from the Berry phases and stresses of strained cells, the Born charges and the vibrations at Γ, at 0 K, with those charges from Berry phases, and with the electronic permittivity in HSE06, in its magnetic order and averaged over that order's domains", "program": "dft", "known_error": "In our tests of r²SCAN on three crystals like wurtzite, d₃₃ was 2 to 20% from the measured one, and a soft crystal's coefficients, or those whose electrons' and atoms' parts largely cancel, can be much further off; none of those tests was on a magnet."}, "notes": ["Perturbation theory here doesn't take r²SCAN with spin, so the electronic permittivity, on which k² and g rest in part, is HSE06's. In our tests HSE06's electronic permittivity was 5% below the measured one in MnO, and 7 to 25% below PBEsol+U's in four oxides.", "The coefficients are the independent ones of one structural domain, in Voigt's notation, with x along a and y in the plane of a and b. e is for a held strain, and d for a free crystal. Both change sign in the inverted crystal.", "The remaining notes are on the crystal's structure and ground state.", "r²SCAN can choose the wrong magnetic order, or give one to a crystal that really has none."], "caution": "The crystal's structure or ground state is in some doubt; see the notes after the results.", "structure": {"cell": {"a": 3.383, "b": 3.858, "c": 12.383}, "sites": [["Sr", "2a", 0, 0, 0], ["Ca", "2a", 0, 0, 0.2963], ["Cu", "2a", 0, 0, 0.6493], ["O", "2a", 0, 0, 0.4892], ["O", "2a", 0, 0, 0.8042], ["O", "2b", 0, 0.5, 0.6551]], "relaxed_in": "r²SCAN", "starting_structure": "a calculated one from the Materials Project"}, "values": {"largest_longitudinal_e_C_per_m2": 0.3, "largest_longitudinal_d_pC_per_N": 1.8, "largest_shear_d_pC_per_N": 5.1, "size_of_hydrostatic_d_pC_per_N": 0.5, "largest_longitudinal_g_mV_m_per_N": 15.0, "largest_thickness_coupling_k2_percent": 0.4, "largest_shear_thickness_coupling_k2_percent": 1.3, "largest_clamped_film_e31f_C_per_m2": 0.51, "largest_harvesting_figure_GPa": 2.2, "e_C_per_m2": {"e15": -0.23, "e24": 0.39, "e31": 0.14, "e32": -0.21, "e33": -0.3}, "d_pC_per_N": {"d15": -5.1, "d24": 4.3, "d31": 1.3, "d32": -0.6, "d33": -1.3}, "elastic_constants_GPa": {"C11": 175, "C12": 48.3, "C13": 53.2, "C22": 239, "C23": 103, "C33": 245, "C44": 90.7, "C55": 45.1, "C66": 48.6}}, "ground_state": {"method": "r²SCAN", "program": "dft", "energy_above_hull_meV_per_atom": 20, "magnetic_order": "antiferromagnetic"}, "notes_on_the_results": {"notes": ["The longitudinal e is largest in size along c, at −0.30 C/m². Of that, +0.02 comes from the electrons with the atoms held, and −0.32 from the atoms' shifts, to which the vibration at 223 cm⁻¹ (52% Sr and 38% Cu, by kinetic energy) gives −0.21.", "A plate's most nearly longitudinal thickness vibration has a coupling k² of up to 0.4%, with the plate's normal along c. Along it, the static permittivity with the cell held is 10.5, and the stiffness against stretching is 245 GPa. A shear thickness vibration's k² is up to 1.3%, with the normal along b. Its motion is along (x, y, z) = (0.00, 0.00, 1.00), with an e of 0.39 C/m² in size and a stiffness at zero field of 90.7 GPa. The static permittivity along that normal is 14.9.", "In a film that its substrate holds in the plane, the transverse coefficient e₃₁,f, which is the charge on its faces for a stretch in the plane, is up to 0.51 C/m² in size, with the film's normal along (x, y, z) = (0.00, 0.78, 0.62). With that normal, e₃₁,f is −0.51 C/m² for a stretch along (x, y, z) = (0.00, −0.62, 0.78), against +0.06 for one across that. Of the −0.51, +0.06 comes from the electrons with the atoms held, and −0.57 from the atoms' shifts, to which the vibration at 173 cm⁻¹ (37% Ca, 30% Cu, 20% O and 12% Sr, by kinetic energy) gives −0.40. The harvesting figure e₃₁,f²/ε is up to 2.2 GPa, with the normal along (x, y, z) = (0.00, 0.77, 0.64), where the film's relative permittivity is 13.1.", "In size, the largest longitudinal d is 1.8 pC/N, along (x, y, z) = (0.70, 0.00, 0.72). The largest voltage coefficient g of a plate with electrodes on its faces, which is d over the free crystal's permittivity, both along its normal, is 15.0 mV m/N, along (x, y, z) = (0.52, 0.00, 0.86). The largest shear coefficient of any cut is 5.1 pC/N in size, with the field along a, and the shear in a plane that contains the field. The hydrostatic coefficient, which is the polarisation that an equal pressure on all sides gives, is 0.5 pC/N in size. For a field along the polar axis, in whichever sense gives the larger result, the least of the three principal strain coefficients is −1.3 pC/N.", "For comparison, the crystal was relaxed again and calculated wholly in PBEsol, with a U of 7 eV on Cu. Its volume there is 1.3% smaller. Its gap on the k-mesh is then 1.26 eV. That gives a largest longitudinal e of 0.33 C/m² and d of 3.3 pC/N. That relaxation, and any run in PBEsol with phonons or Berry phases, count in this record's times, but not in its values.", "The remaining notes are on the crystal's structure and ground state.", "Without a U, the gap in r²SCAN of a compound with moments on an open d shell can be several times too narrow."]}, "run_times": {"this_property": ["r²SCAN finite-difference Γ-point phonons with their ground state (12 atoms, 144 k-points, spin-polarised): 5.7 min on 16 vCPUs (Intel Xeon).", "r²SCAN single point with Berry-phase polarisation, 28 runs (12 atoms, spin-polarised): from 8 s (7×7×7 k-mesh) to 1.8 min (8×8×8 k-mesh) on 16 vCPUs, summing to 26 min.", "HSE06 single point (12 atoms, 60 k-points, spin-polarised): 38 s on 16 vCPUs (Intel Xeon).", "HSE06 DFPT permittivity and Born charges with their ground state (12 atoms, 60 k-points, further k-points of its own for the field's response, spin-polarised): 6.3 min on 32 vCPUs (Intel Xeon).", "PBEsol+U single point, 5 runs (12 atoms, spin-polarised): from 10 s (32 k-points, light settings) to 58 s (256 k-points) on 4 vCPUs (Intel Xeon), summing to 2.1 min.", "PBEsol+U search for the lowest filling of the orbitals, 2 runs (12 atoms, 20 k-points, spin-polarised, light settings): 8 to 18 s each on 4 vCPUs (Intel Xeon).", "PBEsol+U relaxation (12 atoms, 60 k-points, spin-polarised, 5 steps): 20 s on 16 vCPUs (Intel Xeon).", "PBEsol+U single point with band energies, 3 runs (12 atoms, 256 k-points, spin-polarised): from 8 s (bands at 44 k-points) to 31 s (bands at 84 k-points) on 16 vCPUs, summing to 52 s.", "PBEsol+U DFPT Γ-point phonons, permittivity and Born charges with their ground state (12 atoms, 144 k-points, further k-points of its own for the field's response, spin-polarised): 1.9 min on 16 vCPUs (Intel Xeon).", "PBEsol+U single point with Berry-phase polarisation, 9 runs (12 atoms, 7×7×7 k-mesh, spin-polarised): 9 to 42 s each on 16 vCPUs, summing to 2.9 min.", "Together these used 14 vCPU-hours."]}}